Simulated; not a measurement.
{"formula": "CsAc(CO3)2", "space_group": "C2/c", "property": "spin–orbit splittings at the band edges", "method": {"name": "r²SCAN with spin–orbit coupling", "program": "dft", "known_error": "In our tests on 11 semiconductors with no atom heavier than tellurium, r²SCAN's split-off energies were typically 5% under the measured ones (in Carrier and Wei, arXiv:cond-mat/0403409), while its gaps are usually too narrow, and its spin splittings have had only one test against measurement (Sakano et al., arXiv:1205.3005)."}, "notes": ["The bands, and so the gap, were made self-consistent with spin–orbit coupling, with no atom moved.", "The crystal has an inversion, which with time reversal keeps every level twofold, so no band's spins are split.", "Coordinates of k are in the reciprocal axes of the conventional cell.", "The remaining notes are on the crystal's structure and ground state.", "The gap in r²SCAN is typically 20 to 30% too narrow, by our tests."], "structure": {"cell": {"a": 9.439, "b": 10.039, "c": 7.656, "beta": 112.68}, "sites": [["Cs", "4e", 0, 0.1162, 0.25], ["Ac", "4e", 0, 0.6094, 0.25], ["C", "8f", 0.2269, 0.3853, 0.2545], ["O", "8f", 0.093, 0.3878, 0.1143], ["O", "8f", 0.1781, 0.2084, 0.7312], ["O", "8f", 0.2423, 0.0208, 0.623]], "relaxed_in": "r²SCAN", "starting_structure": "a calculated one from the Alexandria database"}, "values": {"r²SCAN_gap_without_the_coupling_eV": 5.2, "r²SCAN_gap_with_the_coupling_eV": 5.2, "valence_top_at": "near k = (0, 0.29, 0)", "conduction_bottom_at": "zone-boundary point k = (0, 1, 0)", "valence_spin_splitting_meV": 0, "valence_spin_splitting_coefficient_α_eV_Å": 0, "conduction_spin_splitting_meV": 0, "conduction_spin_splitting_coefficient_α_eV_Å": 0}, "ground_state": {"method": "r²SCAN", "program": "dft", "energy_above_hull_meV_per_atom": 0, "magnetic_order": "none"}, "notes_on_the_results": {"notes": ["Without the coupling, neither edge is a threefold level that lies clear of the other bands, so no split-off energy is given."]}, "run_times": {"this_property": ["r²SCAN+SOC single point with band energies (20 atoms, 36 k-points, with a search for the band edges over many further k-points): 19 min on 16 vCPUs (Intel Xeon)."]}}